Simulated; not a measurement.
{"formula": "CaPdAs", "space_group": "I4_1md", "property": "plasma frequency and Fermi velocity", "method": {"name": "r²SCAN", "program": "The DFT code and BoltzTraP2 26.3.1", "known_error": "In our tests on 28 metals, its plasma frequencies missed the measured ones by 13% in the median and were mostly too high, most of all in the magnets Fe and FeSn, at 1.7 and 2.6 times the measured."}, "notes": ["BoltzTraP2 interpolated the bands from 387 irreducible k-points. The sums over the Fermi surface are at 300 K, without spin–orbit coupling. The plasma frequency is Drude's, unscreened. All electrons are taken to have one mean free path λ, which isn't calculated. Correlations that make electrons heavier are left out."], "structure": {"cell": {"a": 4.138, "c": 14.964}, "sites": [["Ca", "4a", 0, 0, 0], ["Pd", "4a", 0, 0, 0.4173], ["As", "4a", 0, 0, 0.5804]], "relaxed_in": "r²SCAN", "starting_structure": "a calculated one from the Open Quantum Materials Database"}, "values": {"plasma_frequency_eV": 3.84, "rms_fermi_velocity_1e5_m_per_s": 6.12, "resistivity_times_mean_free_path_1e-16_ohm_m2": 20.7, "lowest_plasma_frequency_eV": 3.48, "highest_plasma_frequency_eV": 4.0, "resistivity_times_mean_free_path_along_best_axis_1e-16_ohm_m2": 18.5, "resistivity_times_mean_free_path_along_worst_axis_1e-16_ohm_m2": 27.3}, "ground_state": {"method": "r²SCAN", "program": "dft", "energy_above_hull_meV_per_atom": 0, "magnetic_order": "none"}, "notes_on_the_results": {"notes": ["The plasma frequency is 4.00 eV in the ab plane and 3.48 along c, with a root mean square of 3.84. On their own k-mesh, these sums have 0.32 states per eV and atom at the Fermi level.", "The resistivity times λ is 18.5 × 10⁻¹⁶ Ω m² in the ab plane and 27.3 along c, with a harmonic mean of 20.7."]}, "run_times": {"this_property": ["r²SCAN single point with band energies, 2 runs (6 atoms, 400 k-points): 29 s (bands at 65 k-points) and 39 s (bands at 161 k-points) on 4 vCPUs (Intel Xeon).", "r²SCAN single point with band energies, 3 runs (6 atoms, 400 k-points): from 17 s (bands at 387 k-points) to 25 s (bands at 320 k-points) on 16 vCPUs (Intel Xeon), summing to 67 s.", "BoltzTraP2, band interpolation and Boltzmann transport, 3 runs (6 atoms, 3 bands): from 6 s (161 irreducible k-points) to 7 s (65 irreducible k-points) on 4 vCPUs, summing to 19 s.", "Together these used 24 vCPU-minutes."]}}